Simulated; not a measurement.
{"formula": "TmMgGa", "space_group": "P-62m", "property": "surface energy and work function", "of": {"face": "(0 0 0 1)", "terminations": ["Tm3Ga, with Mg3Ga2 at 2.19 Å beneath it as cut", "Mg3Ga2, with Tm3Ga at 2.19 Å beneath it as cut"]}, "method": {"name": "r²SCAN on a slab", "program": "our DFT code", "known_error": "In our r²SCAN tests, work functions were 0.2 eV too low on average and up to 0.7 (37 faces of 16 crystals), and five elements' mean surface energies within 21% of measurement; compounds' are untested."}, "notes": ["The surface stress is rough: in our test on one face of a metal, it went from 0.8 to 1.9 N/m with the mesh and the thickness.", "The cut breaks 20.3 Tm–Mg (3.21 to 3.45 Å), 13.5 Tm–Ga (3.05 Å) and 6.8 Mg–Ga (2.80 Å) bonds per nm², for the two new faces together.", "The slab's two sides differ, so its energy and stress are their means, and any pair of numbers is in the order of the terminations.", "The slab is bare and stoichiometric. A learned potential (PET-OMat) chose its cut and starting positions, from which r²SCAN relaxed it, with its middle held. A reconstruction may have been missed, and no other thickness was tried.", "The remaining notes are on the crystal's structure and ground state.", "Tm is calculated as trivalent, with its 4f electrons held in the core, so their moment and levels are left out. Its PAW file is pslibrary's, regenerated with an added f projector that was set by agreement with VASP."], "values": {"mean_surface_energy_J_per_m2": 1.47, "work_function_eV": [3.6, 3.74], "mean_tensile_surface_stress_averaged_over_directions_N_per_m": 0.0, "outer_atoms_move_out_from_slab_middle_A": [{"Tm": -0.12, "Ga": 0.15}, {"Mg": -0.01, "Ga": -0.31}]}, "structure": {"cell": {"a": 7.16, "c": 4.376}, "sites": [["Tm", "3f", 0.4279, 0, 0], ["Mg", "3g", 0.7565, 0, 0.5], ["Ga", "1a", 0, 0, 0], ["Ga", "2d", "1/3", "2/3", 0.5]], "relaxed_in": "r²SCAN", "starting_structure": "a measured one from the Crystallography Open Database", "slab": {"atoms": 27, "thickness_A": 13.1, "surface_cell": {"a": 7.16, "b": 7.16, "gamma": 120.0}}}, "ground_state": {"method": "r²SCAN", "program": "our DFT code", "energy_above_hull_meV_per_atom": 0, "magnetic_order_without_4f_moments": "none"}, "run_times": {"this_property": ["The learned potential PET-OMat, first guess at the structure, which DFT may not use (9 atoms): 11 s on 4 vCPUs (AMD EPYC).", "The learned potential PET-OMat, screening and relaxations of candidate slabs, 3 runs (at most 112 atoms): from 22 s (1 face) to 3.6 min (11 faces) on 16 vCPUs (AMD EPYC), summing to 5.2 min.", "Our DFT code, r²SCAN relaxation in a fixed cell, 4 runs (cell with vacuum): from 28 s (27 atoms, 36 k-points, 5 steps) to 71 s (27 atoms, 54 k-points, 6 steps) on 16 vCPUs (AMD EPYC), summing to 3.9 min.", "Our DFT code, r²SCAN single point, 4 runs (cell with vacuum): from 27 s (27 atoms, 64 k-points) to 79 s (27 atoms, 104 k-points) on 16 vCPUs, summing to 4.0 min.", "Our DFT code, r²SCAN single point, 3 runs (9 atoms): from 28 s (960 k-points) to 1.8 min (1,176 k-points) on 4 vCPUs (AMD EPYC), summing to 3.9 min.", "Together these used 3.8 vCPU-hours.", "These runs were for 4 cuts of its faces together."]}}